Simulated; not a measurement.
{"material": "amorphous Ge₄₀Ti₂₇Ga₂₅Ta₈ oxide", "family": "optical oxide films and glasses", "design": {"base": "Ge", "second": "Ga", "second_percent": 25, "third": "Ta", "third_percent": 8, "fourth": "Ti", "fourth_percent": 27}, "nominal_atomic_percent": {"Ga": 8.58, "Ge": 13.72, "O": 65.69, "Ta": 2.74, "Ti": 9.26}, "method": "One cell of this glass, which learned potentials quenched from the melt and DFT then relaxed. One cell's values scatter about the glass's. Springs kept the hot anions from pairing. So fast a quench leaves more disorder than a real glass has, and the composition may really crystallise or unmix. VASP then calculated the cells in r²SCAN+rVV10 at one k-point, without spin. A cell counts as relaxed if no force is over 0.15 eV/Å. A learned potential proposes how the ions follow a strain or a field, and directions in which it slides are pinned. That can leave one cell's modulus a fifth too high. The moduli are Voigt's averages, an upper bound. Neighbours are counted within 1.32 times the cation's usual distance to its three nearest anions, and their means are over the cations. The mean bond length averages each kind of bond's median. The formation energy is from the elements' crystals and molecules, whose runs had their own cutoff and k-meshes, with no correction. The electrons' responses are plain r²SCAN's. The spectrum is of independent electrons on a finer mesh, with the empty bands raised by HSE06's shift. Tauc's line is fitted where α is 30,000 to 200,000 per cm, and no gap is given where it ends well below the cells' lowest transitions. The index is at 633 nm, from ε∞ in a finite field, with that spectrum's dispersion.", "check_against_measurements": {"summary": "Against measurements on dense films and bulk glasses of oxides and oxynitrides, this method's mean error, and its root-mean-square error in a change, were: density 1% low and 5% (45 cases); Young's modulus 18% low and 21% (29 cases); index 1% high and 3% (34 cases); dielectric constant κ 3% low and 37% (76 cases); Tauc gap 13% low and 23% (31 cases, and 1 with no value). Over amorphous materials of all sorts, they were 1% high and 2% for 50 bond lengths, and 1% high and 13% for 53 coordination numbers. No formation energy or thermal conductivity was compared.", "properties": {"density": {"bar": "met", "least_change_taken_as_resolved": "12%"}, "Young's modulus": {"bar": "missed, with an error in a change of 21% (23% among films), against a bar of 11% and 64% for predicting no change", "least_change_taken_as_resolved": "26%"}, "refractive index": {"bar": "missed, with an error in a change of 4.1% among films, against a bar of 3.5% and 19% for predicting no change", "least_change_taken_as_resolved": "7%"}, "dielectric constant κ": {"bar": "missed, with an error in a change of 37% (45% among films), against a bar of 15% and 90% for predicting no change", "least_change_taken_as_resolved": "57%"}, "Tauc gap": {"bar": "missed, with an error in a change of 23%, against a bar of 9% and 39% for predicting no change", "least_change_taken_as_resolved": "26%"}, "mean bond length": {"bar": "missed, with an error in a change of 2.7% among films, against a bar of 2% and 22% for predicting no change", "least_change_taken_as_resolved": "4%"}, "mean coordination number": {"bar": "missed, with an error in a change of 13% (15% among films), against a bar of 10% and 69% for predicting no change", "least_change_taken_as_resolved": "17%"}}}, "atoms_in_the_cell": {"Ga": 9, "Ge": 14, "O": 67, "Ta": 3, "Ti": 9}, "density_g_per_cm3": 4.322, "youngs_modulus_gpa": 60.943, "mean_coordination": 4.314, "mean_bond_length_angstrom": 1.822, "formation_energy_ev_per_atom": -2.306, "bulk_modulus_gpa": 49.893, "shear_modulus_gpa": 23.505, "failures": [], "structure_from_the_learned_potential": {"cubic_cell_side_angstrom": 11.22, "positions_angstrom": {"Ga": [[2.4, 4.746, 1.277], [7.084, 1.564, 5.666], [1.58, 7.271, 3.205], [10.024, 0.667, 6.551], [1.863, 2.0, 2.888], [9.313, 0.865, 3.454], [9.116, 2.37, 9.305], [5.912, 9.346, 1.641], [9.714, 8.841, 3.547]], "Ge": [[7.559, 6.875, 2.712], [6.211, 2.896, 8.308], [2.452, 3.48, 5.656], [4.793, 2.765, 2.158], [0.924, 7.867, 7.56], [4.499, 5.277, 6.966], [2.259, 5.669, 9.367], [7.254, 4.113, 3.957], [9.519, 3.288, 1.632], [3.69, 7.903, 5.562], [10.18, 5.465, 3.934], [2.676, 9.681, 9.123], [9.826, 8.996, 0.443], [9.338, 6.029, 0.236]], "O": [[1.671, 2.437, 8.986], [2.223, 8.288, 6.472], [4.773, 6.927, 6.549], [6.276, 3.046, 3.025], [8.684, 0.787, 5.21], [1.061, 9.15, 8.75], [2.118, 8.917, 1.93], [2.516, 10.958, 4.77], [10.651, 7.789, 6.749], [6.479, 8.179, 2.869], [9.068, 9.469, 10.187], [11.119, 10.145, 0.587], [6.78, 5.764, 3.846], [0.389, 8.523, 3.966], [8.609, 9.751, 7.479], [7.996, 6.682, 7.275], [6.539, 9.701, 9.161], [1.364, 4.333, 6.702], [10.464, 2.317, 10.704], [4.946, 8.303, 0.347], [9.428, 0.798, 8.274], [3.515, 4.991, 8.39], [7.545, 3.578, 9.218], [1.492, 3.132, 1.428], [4.637, 10.304, 2.539], [6.711, 10.479, 0.517], [8.954, 4.239, 3.175], [4.027, 8.665, 8.699], [5.4, 1.818, 0.8], [4.612, 9.356, 5.264], [6.243, 6.732, 9.364], [6.011, 4.553, 7.544], [6.753, 1.502, 7.457], [7.424, 3.361, 5.468], [2.653, 9.64, 10.893], [10.378, 2.102, 2.555], [0.955, 6.344, 8.455], [7.799, 6.243, 1.086], [8.883, 5.873, 9.805], [10.029, 3.669, 8.308], [10.478, 7.363, 0.316], [3.73, 1.687, 3.064], [9.29, 6.872, 3.286], [3.145, 7.159, 4.123], [1.823, 4.501, 10.635], [7.922, 1.0, 10.172], [9.932, 5.097, 5.579], [3.107, 2.057, 6.48], [7.851, 0.714, 2.414], [2.342, 6.51, 1.61], [1.795, 0.911, 0.051], [8.578, 8.662, 4.96], [3.065, 0.002, 8.486], [8.102, 2.853, 0.794], [10.287, 4.695, 0.9], [3.934, 4.447, 5.545], [8.873, 8.993, 1.882], [10.821, 2.245, 6.05], [0.056, 10.66, 6.01], [4.096, 4.248, 1.65], [4.685, 2.452, 9.01], [1.324, 0.274, 2.659], [5.665, 0.773, 4.89], [0.54, 5.693, 3.331], [1.63, 3.2, 4.186], [10.35, 10.618, 3.534], [2.905, 6.951, 10.352]], "Ta": [[4.317, 10.927, 4.243], [1.062, 2.521, 10.762], [7.131, 1.082, 0.737]], "Ti": [[7.519, 5.656, 8.638], [3.182, 1.752, 8.232], [10.791, 3.859, 6.729], [0.785, 10.34, 4.448], [8.892, 8.191, 6.62], [1.53, 10.528, 1.089], [3.098, 7.969, 0.598], [5.522, 8.363, 9.672], [8.208, 10.561, 9.063]]}}, "structure_relaxed_by_dft": {"cubic_cell_side_angstrom": 11.234, "positions_angstrom": {"Ga": [[2.407, 4.75, 1.28], [7.085, 1.562, 5.684], [1.592, 7.289, 3.197], [10.029, 0.653, 6.565], [1.853, 1.993, 2.897], [9.324, 0.867, 3.463], [9.13, 2.379, 9.318], [5.913, 9.359, 1.649], [9.735, 8.843, 3.553]], "Ge": [[7.567, 6.881, 2.717], [6.217, 2.91, 8.331], [2.459, 3.482, 5.675], [4.807, 2.762, 2.177], [0.919, 7.881, 7.566], [4.509, 5.298, 6.973], [2.259, 5.678, 9.371], [7.279, 4.115, 3.975], [9.537, 3.285, 1.621], [3.702, 7.93, 5.569], [10.203, 5.47, 3.926], [2.688, 9.695, 9.136], [9.835, 9.015, 0.442], [9.354, 6.04, 0.238]], "O": [[1.678, 2.456, 8.995], [2.224, 8.289, 6.48], [4.792, 6.952, 6.558], [6.292, 3.041, 3.048], [8.685, 0.773, 5.222], [1.068, 9.166, 8.761], [2.099, 8.915, 1.915], [2.503, 10.98, 4.786], [10.646, 7.816, 6.767], [6.483, 8.186, 2.877], [9.078, 9.475, 10.19], [11.132, 10.167, 0.587], [6.799, 5.767, 3.859], [0.387, 8.528, 3.973], [8.617, 9.792, 7.472], [8.0, 6.695, 7.287], [6.549, 9.708, 9.169], [1.36, 4.335, 6.714], [10.469, 2.323, 10.732], [4.959, 8.308, 0.343], [9.443, 0.798, 8.294], [3.526, 4.999, 8.401], [7.564, 3.591, 9.232], [1.5, 3.125, 1.425], [4.616, 10.301, 2.546], [6.713, 10.492, 0.516], [8.972, 4.237, 3.168], [4.036, 8.67, 8.709], [5.402, 1.805, 0.816], [4.613, 9.397, 5.28], [6.238, 6.731, 9.377], [6.021, 4.564, 7.554], [6.743, 1.502, 7.479], [7.459, 3.362, 5.491], [2.669, 9.658, 10.91], [10.404, 2.099, 2.551], [0.944, 6.356, 8.466], [7.809, 6.245, 1.086], [8.899, 5.89, 9.815], [10.045, 3.678, 8.316], [10.496, 7.379, 0.32], [3.733, 1.679, 3.084], [9.306, 6.881, 3.282], [3.166, 7.189, 4.12], [1.827, 4.508, 10.646], [7.929, 0.995, 10.18], [9.947, 5.11, 5.576], [3.13, 2.063, 6.503], [7.86, 0.716, 2.415], [2.38, 6.518, 1.615], [1.794, 0.911, 0.042], [8.586, 8.672, 4.968], [3.081, 0.006, 8.504], [8.103, 2.861, 0.79], [10.308, 4.698, 0.891], [3.938, 4.46, 5.55], [8.882, 9.015, 1.886], [10.82, 2.243, 6.04], [0.061, 10.661, 6.03], [4.106, 4.24, 1.656], [4.69, 2.474, 9.046], [1.331, 0.26, 2.658], [5.673, 0.775, 4.887], [0.553, 5.7, 3.318], [1.633, 3.197, 4.202], [10.366, 10.633, 3.547], [2.918, 6.962, 10.36]], "Ta": [[4.307, 10.968, 4.241], [1.061, 2.529, 10.774], [7.143, 1.084, 0.735]], "Ti": [[7.53, 5.672, 8.652], [3.194, 1.76, 8.262], [10.797, 3.858, 6.726], [0.782, 10.349, 4.461], [8.886, 8.215, 6.633], [1.535, 10.542, 1.085], [3.111, 7.977, 0.595], [5.532, 8.367, 9.684], [8.211, 10.578, 9.073]]}}, "run_times": ["melt and quench on the learned potential PET-MAD-S 1.6 (with VASP's single points, to correct its pressure), 6 runs (99 to 102 atoms): 7,697 to 10,318 s each on 4 vCPUs (AMD EPYC).", "r²SCAN+rVV10 relaxation in VASP, 6 runs (99 to 102 atoms): 805 to 11,135 s each on 16 vCPUs (AMD EPYC, Intel Xeon).", "r²SCAN response to a field in VASP, 4 runs (99 to 102 atoms): 2,463 to 4,015 s each on 16 vCPUs (AMD EPYC).", "r²SCAN+rVV10 force constants in VASP, 4 runs (99 to 102 atoms): 1,608 to 2,394 s each on 16 vCPUs (AMD EPYC).", "r²SCAN+rVV10 elastic constants in VASP, 6 runs (99 to 102 atoms): 2,189 to 4,981 s each on 16 vCPUs (AMD EPYC).", "HSE06 levels in VASP, 4 runs (99 to 102 atoms): 371 to 542 s each on 16 vCPUs (AMD EPYC).", "r²SCAN optical spectrum in VASP, 4 runs (99 to 102 atoms): 677 to 1,607 s each on 16 vCPUs (AMD EPYC, Intel Xeon)."]}